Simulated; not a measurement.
{"material": "amorphous SiO₂/largely crystalline HfO₂ with an oxide layer of 50% Dy and 50% Po", "family": "dipole layers between amorphous silica and largely crystalline hafnia", "design": {"dopant": "Dy", "codopant": "Po", "share": 50}, "added_cations_1e14_per_cm2": {"Dy": 3.63, "Po": 3.63}, "method": "Learned potentials made this structure. NEP89 quenched the two films, and PET-MAD relaxed them, and then, with every mass set to 25 u, melted the middle of the stack at 5000 K, held it at 3200 K for 4.5 ps, cooled it to 1400 K in 9 ps and then to 100 K, and relaxed it. r²SCAN in our DFT code at 500 eV (PAW, Γ point, dipole correction) then relaxed it for up to 12 steps, towards 0.12 eV/Å. Atoms tagged 0 stayed where the potentials put them, and those tagged 2 moved as one body. The undoped stacks' and crystalline oxides' values were calculated beforehand in our DFT code, with the same PAW files. A threshold shift is the vacuum step of a blank, which is the same stack with a layer of HfO₂, less this stack's. The learned potential is poor for open 4f shells, so it melted Y in place of Dy, and only the DFT relaxation tells the two apart. There Dy is trivalent, with its 4f electrons held in the core, so their levels are left out of the gap.", "check_against_measurements": "This method missed its check: for six elements, differences between mean shifts were 0.32 V off, where 0.25 was allowed and predicting no change gives 0.44. That supports a large change's direction, and not its size. The other quantities are unchecked. Measured with Dy alone, in other stacks: about −0.25 V from a 1 nm cap, of which an unknown share reached the interface (Van Elshocht et al., Journal of Vacuum Science and Technology B 27, 209, 2009). No measured shift was compared for Po.", "limits": "There is no silicon channel, gate metal or fixed charge, and the layer was put at the interface by hand. The potentials have no explicit long-range electrostatics. PET-MAD's energies favour large dipoles more than r²SCAN's do, so it probably exaggerates differences between layers. The slab's free faces can set its gap. The melt's height is fixed by an assumed volume for each oxide, which the added thickness mostly repeats.", "note": "This is one small glass. Its step scatters from glass to glass by 0.6 to 1.2 V, depending on the layer, so only the mean of many is a prediction. A state's shares are as our DFT code divides it among the atoms, and another division would give other shares.", "caution": "Some of these results are doubtful; see the notes after them.", "zero_of_the_shifts": "The blank only adds HfO₂ to HfO₂, which should shift nothing, yet its vacuum step lies 0.26 ± 0.05 V from that of the stack with no layer, for an unknown cause. So the zero of these shifts is unsure by about that much, and those from the blank were mostly more negative than the measured ones.", "threshold_shift_of_all_cells_V": {"mean": -0.681, "standard_error": 0.073, "cells": 126, "mean_from_the_stack_with_no_layer": -0.402}, "r2SCAN": {"vacuum_step_hafnia_less_silica_eV": -1.061, "slab_gap_eV": 2.768, "highest_filled_state_shares": {"Si": 0.0, "O": 0.95, "Hf": 0.04, "Dy": 0.0, "Po": 0.0}, "lowest_empty_state_shares": {"Si": 0.01, "O": 0.48, "Hf": 0.04, "Dy": 0.0, "Po": 0.47}, "threshold_shift_V": -0.961, "largest_force_left_eV_per_angstrom": 0.118, "dopants": {"Dy": {"effective_coordination_number": 5.49, "oxygen_bond_angstrom": 2.282, "share_of_its_oxygens_on_Si": 0.38, "share_of_its_oxygens_on_Hf": 0.81}, "Po": {"effective_coordination_number": 3.45, "oxygen_bond_angstrom": 2.058, "share_of_its_oxygens_on_Si": 0.5, "share_of_its_oxygens_on_Hf": 0.5}}, "Si_O_Si_bridges": 40, "oxygens_on_one_Si": 16, "O_O_bonds": 0}, "structure_from_the_learned_potentials": {"cell_angstrom": [10.5, 10.5, 29.0], "elements": "Si O Si O Si O Si Si O O O Si O Si O O O Si O O O O Si O Si O O O O Si O O O O O O Si Si Si Si Si O O O O O Si O O O O O O O O O Si O O O Si Si O O O Si O Si O O Si Si O O Hf Hf O O Hf O Hf O O O O Hf Hf O Hf O Hf O O Hf O O O O O Hf O Hf O O O O Hf O O O O Hf O O Hf O O Hf Hf O O Hf O Hf Hf O Hf O O O Hf O O O Hf O O O O O O Hf Hf O O Dy O O O Dy O O O O O O Po O Po O O O Dy Po Dy Po", "tags": "0101000011111101111111011001100100101110100001111000001000010100110100101212211221211221122211122111212111112212111122111222121212212212221212221111111111111111111111", "positions_angstrom": [[3.743, 9.258, 7.153], [5.666, 1.282, 10.621], [0.996, 9.025, 6.312], [3.431, 10.211, 14.42], [5.669, 6.847, 7.32], [3.729, 0.395, 7.367], [1.188, 6.043, 5.992], [9.689, 3.949, 5.761], [2.526, 6.179, 16.128], [1.794, 7.983, 12.77], [2.047, 0.994, 12.551], [8.701, 1.188, 9.196], [1.282, 7.572, 10.127], [0.381, 4.786, 11.37], [6.398, 7.084, 8.745], [8.704, 5.37, 15.168], [1.914, 4.463, 11.753], [5.075, 6.775, 12.933], [0.269, 4.578, 9.774], [8.905, 10.217, 9.84], [3.727, 4.118, 13.535], [9.693, 3.89, 12.019], [3.985, 4.706, 6.114], [7.269, 3.102, 12.51], [3.121, 1.18, 13.779], [5.349, 4.508, 5.188], [6.988, 3.467, 7.022], [8.615, 2.443, 10.233], [8.583, 9.903, 15.029], [10.188, 5.199, 8.427], [9.614, 4.097, 7.388], [9.436, 4.724, 20.288], [8.946, 6.193, 8.711], [3.477, 3.138, 6.352], [10.482, 6.266, 11.893], [4.702, 2.614, 8.434], [3.523, 4.542, 11.967], [8.655, 9.202, 11.068], [4.517, 2.296, 10.034], [4.295, 1.884, 7.05], [8.207, 3.627, 11.308], [2.595, 9.152, 6.004], [4.532, 5.652, 7.364], [8.241, 4.316, 5.056], [0.747, 9.041, 7.923], [4.389, 3.663, 10.913], [0.715, 7.703, 11.662], [7.993, 7.775, 10.617], [10.047, 8.828, 11.801], [8.18, 1.117, 6.018], [0.695, 7.567, 5.645], [9.844, 1.242, 8.027], [0.072, 10.287, 5.824], [0.232, 5.026, 5.175], [1.542, 10.083, 10.2], [2.716, 5.594, 5.589], [6.854, 4.629, 5.87], [5.634, 1.477, 6.237], [7.288, 1.22, 8.428], [4.185, 6.032, 11.802], [9.772, 1.103, 6.376], [8.381, 7.83, 19.223], [5.046, 8.304, 6.817], [3.22, 8.6, 8.546], [5.879, 8.116, 12.581], [7.674, 6.48, 9.67], [6.85, 6.189, 6.38], [1.724, 8.811, 9.189], [0.929, 5.877, 7.604], [10.278, 2.436, 5.577], [2.6, 0.379, 11.102], [7.044, 1.832, 6.932], [8.291, 2.455, 15.466], [3.03, 3.254, 21.931], [8.922, 0.134, 19.619], [1.781, 6.746, 23.518], [5.884, 5.0, 23.942], [10.311, 5.116, 17.884], [9.537, 4.027, 16.432], [0.635, 4.996, 23.944], [1.782, 3.248, 23.518], [2.046, 4.93, 19.463], [8.28, 3.247, 21.932], [4.265, 1.266, 20.237], [6.725, 7.28, 15.849], [9.693, 8.496, 22.414], [7.032, 3.248, 23.518], [9.499, 8.509, 20.248], [9.8, 9.687, 16.756], [0.637, 8.496, 23.938], [4.444, 8.5, 22.413], [5.559, 10.25, 22.128], [10.351, 2.615, 17.776], [6.79, 1.818, 17.582], [4.904, 4.678, 15.796], [0.637, 1.498, 23.941], [8.278, 6.751, 21.931], [9.201, 7.996, 17.795], [8.37, 0.432, 17.646], [5.702, 10.25, 19.852], [3.078, 5.002, 23.89], [4.843, 6.685, 16.314], [0.307, 6.744, 22.128], [3.054, 1.616, 10.188], [4.385, 8.634, 20.274], [1.892, 2.124, 19.289], [1.53, 1.92, 16.975], [5.522, 0.111, 17.924], [0.309, 3.248, 22.128], [3.028, 10.247, 21.93], [0.226, 0.812, 15.637], [9.694, 4.996, 22.415], [7.13, 1.187, 19.71], [2.952, 3.367, 17.336], [4.312, 0.078, 16.328], [5.691, 1.625, 15.856], [8.329, 1.502, 23.889], [1.78, 10.246, 23.515], [2.902, 4.292, 15.513], [7.929, 3.645, 17.921], [7.619, 6.407, 19.112], [9.694, 1.499, 22.414], [5.886, 1.498, 23.943], [7.03, 6.749, 23.517], [3.694, 3.256, 19.4], [3.079, 8.498, 23.888], [3.442, 6.708, 19.793], [3.078, 1.5, 23.883], [4.562, 6.528, 18.22], [8.326, 4.999, 23.886], [4.444, 5.0, 22.414], [2.749, 0.356, 17.478], [8.329, 8.499, 23.89], [8.278, 10.25, 21.932], [0.434, 3.643, 19.428], [5.558, 3.249, 22.129], [3.029, 6.749, 21.931], [5.887, 8.501, 23.941], [4.148, 8.623, 16.327], [0.305, 10.247, 22.128], [2.001, 7.972, 19.171], [4.446, 1.498, 22.412], [7.032, 10.249, 23.519], [5.558, 6.75, 22.127], [3.818, 9.847, 11.434], [2.181, 10.273, 19.645], [7.834, 10.072, 12.157], [9.85, 1.699, 20.335], [6.334, 5.721, 13.426], [5.876, 3.336, 14.206], [4.192, 6.948, 14.264], [4.562, 1.696, 13.202], [2.783, 2.032, 15.121], [5.477, 3.033, 18.541], [7.257, 8.998, 19.428], [0.851, 3.694, 15.615], [7.411, 4.477, 19.755], [4.478, 4.928, 20.343], [9.221, 1.112, 14.209], [7.621, 5.05, 10.572], [0.241, 10.318, 18.466], [0.69, 8.413, 16.051], [0.912, 6.916, 17.644], [5.648, 10.42, 12.22], [2.442, 8.207, 14.735], [7.833, 6.937, 14.247]]}, "structure_after_r2SCAN": {"cell_angstrom": [10.5, 10.5, 29.0], "elements": "Si O Si O Si O Si Si O O O Si O Si O O O Si O O O O Si O Si O O O O Si O O O O O O Si Si Si Si Si O O O O O Si O O O O O O O O O Si O O O Si Si O O O Si O Si O O Si Si O O Hf Hf O O Hf O Hf O O O O Hf Hf O Hf O Hf O O Hf O O O O O Hf O Hf O O O O Hf O O O O Hf O O Hf O O Hf Hf O O Hf O Hf Hf O Hf O O O Hf O O O Hf O O O O O O Hf Hf O O Dy O O O Dy O O O O O O Po O Po O O O Dy Po Dy Po", "tags": "0101000011111101111111011001100100101110100001111000001000010100110100101212211221211221122211122111212111112212111122111222121212212212221212221111111111111111111111", "positions_angstrom": [[3.743, 9.258, 7.153], [5.632, 1.317, 10.595], [0.996, 9.025, 6.312], [3.417, 10.373, 14.284], [5.669, 6.847, 7.32], [3.729, 0.395, 7.367], [1.188, 6.043, 5.992], [9.689, 3.949, 5.761], [2.469, 6.402, 16.013], [1.736, 8.039, 12.725], [1.959, 1.106, 12.485], [8.702, 1.156, 9.184], [1.232, 7.602, 10.115], [0.348, 4.805, 11.362], [6.398, 7.084, 8.745], [8.711, 5.564, 14.924], [1.89, 4.503, 11.707], [4.995, 6.907, 12.788], [0.242, 4.568, 9.774], [8.899, 10.158, 9.766], [3.712, 4.278, 13.446], [9.68, 3.884, 12.013], [3.985, 4.706, 6.114], [7.275, 3.079, 12.481], [3.064, 1.348, 13.681], [5.349, 4.508, 5.188], [6.988, 3.467, 7.022], [8.645, 2.389, 10.246], [8.526, 10.191, 14.838], [10.188, 5.199, 8.427], [9.614, 4.097, 7.388], [9.356, 4.992, 20.099], [8.946, 6.193, 8.711], [3.477, 3.138, 6.352], [10.433, 6.282, 11.876], [4.702, 2.614, 8.434], [3.494, 4.642, 11.873], [8.581, 9.189, 11.011], [4.49, 2.337, 10.024], [4.295, 1.884, 7.05], [8.206, 3.602, 11.274], [2.595, 9.152, 6.004], [4.532, 5.652, 7.364], [8.241, 4.316, 5.056], [0.747, 9.041, 7.923], [4.38, 3.736, 10.859], [0.646, 7.734, 11.64], [7.959, 7.72, 10.641], [9.957, 8.84, 11.796], [8.18, 1.117, 6.018], [0.695, 7.567, 5.645], [9.844, 1.242, 8.027], [0.072, 10.287, 5.824], [0.232, 5.026, 5.175], [1.516, 10.12, 10.164], [2.716, 5.594, 5.589], [6.854, 4.629, 5.87], [5.634, 1.477, 6.237], [7.288, 1.22, 8.428], [4.108, 6.143, 11.665], [9.772, 1.103, 6.376], [8.287, 8.089, 19.056], [5.046, 8.304, 6.817], [3.22, 8.6, 8.546], [5.742, 8.271, 12.406], [7.663, 6.452, 9.656], [6.85, 6.189, 6.38], [1.721, 8.827, 9.186], [0.929, 5.877, 7.604], [10.278, 2.436, 5.577], [2.545, 0.455, 11.065], [7.044, 1.832, 6.932], [8.264, 2.686, 15.338], [2.933, 3.549, 21.746], [8.883, 0.399, 19.435], [1.684, 7.041, 23.332], [5.788, 5.296, 23.756], [10.231, 5.352, 17.712], [9.515, 4.246, 16.269], [0.538, 5.292, 23.759], [1.685, 3.543, 23.332], [1.961, 5.22, 19.288], [8.182, 3.543, 21.746], [4.206, 1.557, 20.063], [6.744, 7.459, 15.629], [9.596, 8.791, 22.228], [6.934, 3.544, 23.333], [9.416, 8.779, 20.064], [9.73, 9.913, 16.58], [0.54, 8.792, 23.753], [4.347, 8.795, 22.228], [5.462, 10.545, 21.943], [10.3, 2.856, 17.616], [6.754, 2.066, 17.42], [4.873, 4.875, 15.677], [0.54, 1.794, 23.755], [8.182, 7.046, 21.746], [9.114, 8.244, 17.629], [8.315, 0.673, 17.467], [5.651, 10.539, 19.71], [2.981, 5.297, 23.704], [4.874, 6.88, 16.166], [0.21, 7.04, 21.943], [3.01, 1.693, 10.159], [4.284, 8.946, 20.079], [1.83, 2.363, 19.113], [1.488, 2.109, 16.874], [5.464, 0.394, 17.785], [0.212, 3.544, 21.942], [2.931, 10.543, 21.745], [0.215, 1.034, 15.484], [9.597, 5.292, 22.229], [7.089, 1.471, 19.526], [2.9, 3.591, 17.2], [4.282, 0.28, 16.198], [5.668, 1.811, 15.673], [8.232, 1.797, 23.704], [1.683, 10.542, 23.33], [2.853, 4.519, 15.406], [7.872, 3.899, 17.739], [7.527, 6.66, 18.966], [9.597, 1.794, 22.228], [5.789, 1.794, 23.758], [6.933, 7.044, 23.331], [3.648, 3.51, 19.234], [2.982, 8.794, 23.703], [3.389, 6.981, 19.616], [2.981, 1.795, 23.698], [4.532, 6.784, 18.058], [8.228, 5.295, 23.701], [4.347, 5.295, 22.229], [2.71, 0.531, 17.341], [8.232, 8.794, 23.704], [8.181, 10.545, 21.747], [0.371, 3.892, 19.271], [5.461, 3.544, 21.944], [2.932, 7.044, 21.746], [5.79, 8.796, 23.755], [4.189, 8.825, 16.163], [0.208, 10.543, 21.942], [1.936, 8.232, 18.993], [4.349, 1.794, 22.227], [6.935, 10.544, 23.333], [5.461, 7.046, 21.941], [3.769, 9.943, 11.41], [2.146, 10.488, 19.493], [7.684, 10.082, 12.006], [9.776, 1.981, 20.143], [6.293, 5.88, 13.239], [5.79, 3.461, 14.089], [4.146, 7.084, 14.138], [4.484, 1.855, 13.069], [2.756, 2.193, 15.03], [5.431, 3.303, 18.379], [7.172, 9.266, 19.255], [0.821, 3.894, 15.442], [7.366, 4.72, 19.562], [4.41, 5.199, 20.157], [9.224, 1.392, 14.106], [7.612, 5.004, 10.527], [0.188, 10.574, 18.27], [0.616, 8.616, 15.889], [0.829, 7.151, 17.513], [5.573, 10.504, 12.212], [2.416, 8.387, 14.661], [7.798, 7.065, 14.022]]}, "notes_on_the_results": {"known_limit": "Where our DFT code holds a lanthanide's 4f shell in the core, it uses pslibrary's PAW files with an added f projector. That projector was set by agreement with VASP, so a repeat in VASP isn't wholly independent. "}, "run_times": ["melt and quench of 2 cells with the learned potential PET-MAD, 64 runs (166 atoms): 2,064 to 7,037 s each on 4 vCPUs (AMD EPYC, Intel Xeon).", "r²SCAN relaxation in our DFT code, 128 runs (166 atoms): 518 to 2,985 s each on 16 vCPUs (AMD EPYC, Intel Xeon).", "HSE06 single point in our DFT code, 4 runs (166 atoms): 875 to 1,582 s each on 16 vCPUs (AMD EPYC, Intel Xeon)."]}